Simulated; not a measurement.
{"formula": "Ti4ZnC3", "space_group": "P6_3/mmc", "property": "Bader charges", "method": {"name": "r²SCAN, with Bader's analysis of the density", "program": "our DFT code", "known_error": "In our tests on over 100 crystals, our DFT code's and VASP's mean charges of an element differed by 0.01 e in the median, and by about 0.3 e at most, in perchlorates, where our DFT code's match a calculation with all the electrons."}, "notes": ["Sites are numbered by element in the order of the structure's list, and are given only where an element's atoms differ by 0.05 e or more.", "A Bader charge is not an oxidation state: in a salt it's usually smaller, and in an alloy it also counts how the atoms share the space.", "Our own script averages the atoms' charges, and gives any maximum of the density on a bond between two like atoms of a non-metal or metalloid to those atoms.", "Electrons between the atoms, as in an electride, count as an atom's unless the density has a maximum there."], "values": {"mean_charges_e": {"Ti": 1.65, "Zn": -0.87, "C": -1.91}, "charges_of_unlike_sites_e": {"Ti1": 1.53, "Ti2": 1.76}, "mean_basin_volumes_Å3": {"Ti": 8.9, "Zn": 21.8, "C": 12.8}}, "structure": {"cell": {"a": 3.069, "c": 23.466}, "sites": [["Ti", "4e", 0, 0, 0.154], ["Ti", "4f", "1/3", "2/3", 0.0513], ["Zn", "2c", "1/3", "2/3", 0.25], ["C", "2a", 0, 0, 0], ["C", "4f", "1/3", "2/3", 0.6088]], "relaxed_in": "r²SCAN", "starting_structure": "a calculated one from the Open Quantum Materials Database"}, "ground_state": {"method": "r²SCAN", "program": "our DFT code", "energy_above_hull_meV_per_atom": 28, "magnetic_order": "none"}, "run_times": {"this_property": ["Our DFT code, r²SCAN single point with Bader charges (16 atoms, 768 k-points): 36 s on 4 vCPUs (AMD EPYC)."]}}